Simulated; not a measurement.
{"formula": "LiGaI4", "space_group": "P2_1/c", "property": "refractive index and optical absorption", "method": {"name": "r²SCAN+rVV10 by independent particles, moved to HSE06's gap, without excitons, local fields, phonons or spin–orbit coupling", "program": "dft", "known_error": "In our tests on 54 crystals with direct gaps over 1.2 eV, it missed the refractive index measured below the gap by 3% on average, while Abbe numbers were about a quarter too high, and absorption near the edge was often only half the measured."}, "notes": ["If p, d or f levels of I form a band edge, spin–orbit coupling mixes them, which can brighten a weak or forbidden transition, though not one that parity forbids.", "The onsets share the error of HSE06's gap. In our tests on 31 oxides and halides of Zn, Cd, Ga, In, Ge, Sn or Sb, HSE06's gap was nearly always narrower than the measured one, by 0.55 eV on average.", "Coordinates of k are in the reciprocal axes of the conventional cell.", "The remaining notes are on the crystal's structure and ground state.", "The gap of a halide in r²SCAN+rVV10 is typically 25 to 35% too narrow, by our tests.", "With spin–orbit coupling a gap in r²SCAN+rVV10 is usually too narrow, so it needn't be nearer the real one than the gap without."], "caution": "Some of these results are doubtful; see the notes after them.", "values": {"refractive_index_at_long_wavelengths": 2.07, "electronic_permittivity": 4.28, "refractive_index_at_589_nm": 2.15, "refractive_index_at_589_nm_by_polarisation": {"along b": 2.12, "at 38° from c": 2.15, "at 40° from a": 2.18}, "birefringence_at_long_wavelengths": 0.054, "birefringence_at_589_nm": 0.063, "abbe_number": 17, "onset_of_direct_absorption_at_1_per_μm_eV": 3.6, "onset_above_band_gap_eV": 0.19, "onset_of_direct_absorption_at_10_per_μm_eV": 3.89, "direct_absorption_at_589_nm_per_μm": 0, "efficiency_of_an_ideal_solar_cell_0.5_μm_thick_by_direct_absorption_percent": 0.9}, "structure": {"cell": {"a": 8.031, "b": 7.328, "c": 14.659, "beta": 92.67}, "sites": [["Li", "4e", 0.1465, 0.0071, 0.3776], ["Ga", "4e", 0.2974, 0.1743, 0.5986], ["I", "4e", 0.0623, 0.1727, 0.1866], ["I", "4e", 0.1892, 0.6537, 0.0674], ["I", "4e", 0.3129, 0.1704, 0.9436], ["I", "4e", 0.4313, 0.6859, 0.8053]], "relaxed_in": "r²SCAN+rVV10", "starting_structure": "a calculated one from the Materials Project"}, "ground_state": {"method": "r²SCAN+rVV10", "program": "dft", "energy_above_hull_meV_per_atom": 0, "magnetic_order": "none"}, "notes_on_the_results": {"notes": ["Every transition is moved up by 0.64 eV, which makes the least direct gap 3.49 eV, as in HSE06. The band gap in HSE06 is 3.41 eV, and without phonons nothing is absorbed between the two.", "The transition across r²SCAN+rVV10's least direct gap, at a point near k = (0, 0.24, 0), is forbidden or nearly so: its Kane energy 2|p|²/m is under 0.01 eV. The first transition at that point whose mean Kane energy is 1 eV or more lies 0.93 eV higher.", "The polarisations' onsets lie close together: their spread, from where one reaches 1 per μm to where all do, is 0.06 eV.", "Up to 10 eV, the mean ε₂, smoothed by 0.1 eV, has peaks of 3.0 at 4.8 eV, 7.6 at 6.6 eV and 8.2 at 8.3 eV.", "Spin–orbit coupling, which is left out, narrows the least direct gap by 0.31 eV, and may move the onsets by as much. A solar cell's efficiency could be far from this one.", "The remaining notes are on the crystal's structure and ground state.", "The ground state's band edges weren't searched for again with spin–orbit coupling, so its gap with that may be too wide."]}, "run_times": {"this_property": ["HSE06 single point with band energies (24 atoms, 12 k-points, bands at 8 k-points): 40 s on 32 vCPUs (AMD EPYC).", "r²SCAN+rVV10 single point with independent-particle optics (24 atoms, 24 k-points, 12-point k-mesh for the optics, 314 bands, k·p interpolation between the k-points): 65 s on 16 vCPUs (AMD EPYC).", "r²SCAN+rVV10 single point with independent-particle optics (24 atoms, 24 k-points, 1 k-point for the optics, 58 empty bands): 30 s on 16 vCPUs (AMD EPYC).", "Together these used 47 vCPU-minutes."]}}